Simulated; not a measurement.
{"formula": "YPd2Sb2", "space_group": "P4/nmm", "property": "electric field gradients and quadrupole couplings", "method": {"name": "r²SCAN", "program": "our DFT code", "known_error": "In our tests on 74 crystals, 83 quadrupole couplings of various elements lay typically 10% from the measured ones, and within 25% four times in five, though small ones can be far off."}, "notes": ["The gradients are for atoms at rest. Vzz is the tensor's principal value of largest size. A coupling is the size of eQVzz/h, for the isotope's tabulated quadrupole moment Q (Stone, IAEA, INDC(NDS)-0833, 2021). A site's number counts its element's sites in the structure's order.", "Spin–orbit coupling is left out, which can move the gradients at and beside Sb. In our tests it moved some heavy elements' by next to nothing, and Bi's in Bi₂Se₃ by over half."], "caution": "Some of these results are doubtful; see the notes after them.", "structure": {"origin_choice": 2, "cell": {"a": 4.42, "c": 11.294}, "sites": [["Y", "2c", 0.25, 0.25, 0.2184], ["Pd", "2a", 0.75, 0.25, 0], ["Pd", "2c", 0.25, 0.25, 0.6395], ["Sb", "2b", 0.75, 0.25, 0.5], ["Sb", "2c", 0.25, 0.25, 0.8665]], "relaxed_in": "r²SCAN", "starting_structure": "a calculated one from the Open Quantum Materials Database"}, "values": {"sites": {"Y": {"Vzz_1e21_V_per_m2": 2.27, "asymmetry": 0.0}, "Pd1": {"Vzz_1e21_V_per_m2": null}, "Pd2": {"Vzz_1e21_V_per_m2": -4.93, "asymmetry": 0.0, "isotope": "105Pd", "quadrupole_coupling_size_MHz": 78.7, "highest_NQR_line_MHz": 23.6}, "Sb1": {"Vzz_1e21_V_per_m2": -17.4, "asymmetry": 0.0, "Vzz_axis": "along c", "isotope": "121Sb", "quadrupole_coupling_size_MHz": 229, "highest_NQR_line_MHz": 68.6}, "Sb2": {"Vzz_1e21_V_per_m2": -1.98, "asymmetry": 0.0, "Vzz_axis": "along c (towards a neighbouring Pd)", "isotope": "121Sb", "quadrupole_coupling_size_MHz": 26.0, "highest_NQR_line_MHz": 7.81}}}, "ground_state": {"method": "r²SCAN", "program": "our DFT code", "energy_above_hull_meV_per_atom": 153, "magnetic_order": "none"}, "notes_on_the_results": {"notes": ["In 10²¹ V/m², Vzz comes out as −0.03 (asymmetry 0.00) at Pd1. That isn't given as a value, since it changes much with the k-points.", "By Löwdin's projections, Sb1's p orbital along the axis of Vzz holds 1.32 electrons, and the two across it 1.04 each on average; Sb2's p orbital along the axis of Vzz holds 1.25 electrons, and the two across it 1.25 each on average. These counts move charge from anions to cations, so they compare only between sites with like neighbours, and to about 0.03 electron. In our tests such counts followed large changes of a gradient, but not always those of about 10%.", "The gradient at Pd2 is what is left of large parts that cancel. In our repeats of gradients over 0.3 × 10²¹ V/m² that passed our other checks, our DFT code's and VASP's sizes differed by over a quarter at 3 of 36 sites of Pd and 12 of 55 of Pt.", "At Y and Pd2, a coarser mesh of k-points may change the gradient by up to a quarter, or by 0.04 × 10²¹ V/m² where it is small."]}, "run_times": {"this_property": ["Our DFT code, r²SCAN single point with electric field gradients (10 atoms, 1,690 k-points): 18 s on 16 vCPUs (Intel Xeon).", "Our DFT code, r²SCAN single point with electric field gradients (10 atoms, 800 k-points): 65 s on 4 vCPUs (Intel Xeon).", "Our DFT code, r²SCAN single point (10 atoms, 384 k-points): 41 s on 4 vCPUs (Intel Xeon).", "Together these used 12 vCPU-minutes."]}}